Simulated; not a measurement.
{"material": "amorphous SiO₂/largely crystalline HfO₂ with an oxide layer of 75% Pa and 25% Ga", "family": "dipole layers between amorphous silica and largely crystalline hafnia", "design": {"dopant": "Pa", "codopant": "Ga", "share": 25}, "added_cations_1e14_per_cm2": {"Ga": 1.81, "Pa": 5.44}, "method": "Learned potentials made this structure. NEP89 quenched the two films, and PET-MAD relaxed them, and then, with every mass set to 25 u, melted the middle of the stack at 5000 K, held it at 3200 K for 4.5 ps, cooled it to 1400 K in 9 ps and then to 100 K, and relaxed it. r²SCAN at 500 eV (PAW, Γ point, dipole correction) then relaxed it for up to 12 steps, towards 0.12 eV/Å. Atoms tagged 0 stayed where the potentials put them, and those tagged 2 moved as one body. The undoped stacks' and crystalline oxides' values were calculated beforehand in the DFT code, with the same PAW files. A threshold shift is the vacuum step of a blank, which is the same stack with a layer of HfO₂, less this stack's.", "check_against_measurements": "This method missed its check: for six elements, differences between mean shifts were 0.32 V off, where 0.25 was allowed and predicting no change gives 0.44. That supports a large change's direction, and not its size. The other quantities are unchecked. No measured shift was compared for Ga. No measured shift was compared for Pa.", "limits": "There is no silicon channel, gate metal or fixed charge, and the layer was put at the interface by hand. The potentials have no explicit long-range electrostatics. PET-MAD's energies favour large dipoles more than r²SCAN's do, so it probably exaggerates differences between layers. The slab's free faces can set its gap. The melt's height is fixed by an assumed volume for each oxide, which the added thickness mostly repeats.", "note": "This is one small glass. Its step scatters from glass to glass by 0.6 to 1.2 V, depending on the layer, so only the mean of many is a prediction. A state's shares are as the DFT code divides it among the atoms, and another division would give other shares.", "zero_of_the_shifts": "The blank only adds HfO₂ to HfO₂, which should shift nothing, yet its vacuum step lies 0.26 ± 0.05 V from that of the stack with no layer, for an unknown cause. So the zero of these shifts is unsure by about that much, and those from the blank were mostly more negative than the measured ones. This layer's mean shift is negative from the blank and positive from the stack with no layer, so the calculation doesn't show which way it moves a threshold.", "threshold_shift_of_all_cells_V": {"mean": -0.136, "standard_error": 0.065, "cells": 128, "mean_from_the_stack_with_no_layer": 0.129}, "r2SCAN": {"vacuum_step_hafnia_less_silica_eV": -1.458, "slab_gap_eV": 2.4, "highest_filled_state_shares": {"Si": 0.0, "O": 0.95, "Hf": 0.05, "Ga": 0.0, "Pa": 0.0}, "lowest_empty_state_shares": {"Si": 0.0, "O": 0.13, "Hf": 0.02, "Ga": 0.0, "Pa": 0.85}, "threshold_shift_V": -0.051, "largest_force_left_eV_per_angstrom": 0.095, "dopants": {"Ga": {"effective_coordination_number": 3.91, "oxygen_bond_angstrom": 1.84, "share_of_its_oxygens_on_Si": 0.62, "share_of_its_oxygens_on_Hf": 0.38}, "Pa": {"effective_coordination_number": 5.42, "oxygen_bond_angstrom": 2.179, "share_of_its_oxygens_on_Si": 0.34, "share_of_its_oxygens_on_Hf": 0.55}}, "Si_O_Si_bridges": 40, "oxygens_on_one_Si": 16, "O_O_bonds": 0}, "structure_from_the_learned_potentials": {"cell_angstrom": [10.5, 10.5, 30.0], "elements": "Si O O O O O O Si O Si O O Si O Si Si O O O O O O O Si O Si Si Si O Si O O Si O Si O O O Si Si O O O O O O Si Si O O O O O O Si Si O O O O O Si Si O O O O Si O Si O Si O Hf Hf O Hf Hf Hf O O Hf Hf O O Hf Hf O Hf O O O O O O O Hf O Hf Hf O O O Hf O O O O O O Hf O O Hf O O O Hf O O O Hf O O O Hf O Hf O O O O O O O Hf Hf O Hf Hf O O O O O O O Ga O O Ga O O O Pa O O Pa O Pa O O O Pa O O Pa O Pa O", "tags": "00010101010100010110011010101001110000010110100111100011001011001011111012222121222122121121212221111221221122111111122222211221112121211221211111111111111111111111111111", "positions_angstrom": [[4.192, 7.309, 6.541], [10.113, 2.678, 7.217], [5.676, 0.878, 5.419], [8.494, 6.468, 12.565], [7.445, 2.252, 6.925], [5.248, 8.548, 10.496], [2.158, 2.069, 6.696], [4.995, 8.585, 12.109], [2.629, 6.923, 6.314], [2.779, 10.253, 13.324], [1.363, 6.406, 8.642], [0.833, 9.06, 9.436], [7.486, 5.762, 8.876], [6.693, 7.176, 8.763], [5.198, 10.013, 6.238], [8.362, 0.303, 10.12], [8.448, 8.192, 6.675], [7.983, 5.311, 10.357], [9.447, 9.567, 18.791], [10.499, 6.681, 6.274], [5.989, 3.708, 5.552], [3.112, 2.709, 11.187], [10.17, 6.988, 10.579], [3.377, 1.341, 7.492], [0.996, 6.405, 13.687], [1.363, 6.176, 7.014], [7.359, 1.465, 12.592], [5.959, 2.256, 6.302], [4.895, 0.253, 16.403], [1.162, 3.162, 7.378], [6.44, 9.789, 7.26], [10.319, 4.773, 11.844], [0.997, 7.51, 9.781], [9.39, 10.283, 11.219], [8.837, 1.728, 7.522], [5.156, 6.067, 6.182], [8.263, 9.516, 9.078], [6.666, 4.734, 7.922], [5.213, 7.354, 9.38], [1.153, 5.13, 12.716], [4.788, 8.552, 5.635], [4.205, 3.612, 13.459], [4.534, 6.088, 10.188], [4.737, 2.256, 7.402], [7.137, 0.79, 11.119], [1.644, 3.34, 8.933], [6.424, 5.077, 6.328], [5.812, 3.714, 13.766], [6.545, 2.883, 12.6], [2.723, 1.38, 13.525], [1.565, 3.621, 13.365], [8.926, 6.031, 8.192], [8.643, 1.626, 9.13], [3.774, 10.405, 6.908], [2.968, 2.84, 12.798], [9.235, 5.867, 11.271], [4.245, 7.67, 8.139], [7.83, 5.786, 5.827], [4.124, 7.251, 12.511], [1.404, 4.589, 6.691], [4.493, 5.501, 16.844], [5.951, 6.343, 17.01], [8.938, 6.659, 6.682], [8.978, 0.225, 6.91], [1.437, 9.682, 12.554], [2.813, 1.052, 8.989], [2.505, 5.225, 11.805], [2.127, 2.161, 9.984], [0.969, 1.435, 10.783], [3.385, 6.466, 11.302], [6.27, 5.252, 13.919], [8.029, 9.513, 7.468], [6.057, 9.335, 18.937], [9.535, 1.486, 24.154], [4.287, 9.32, 23.053], [0.788, 7.881, 24.577], [6.036, 1.485, 24.154], [0.846, 2.861, 18.897], [9.535, 6.736, 24.153], [2.753, 9.592, 18.657], [2.537, 8.203, 22.76], [7.785, 9.323, 23.056], [2.536, 6.732, 24.15], [0.822, 9.512, 20.717], [0.783, 5.44, 24.519], [0.786, 4.069, 23.051], [9.506, 5.604, 20.434], [7.781, 5.442, 24.526], [2.402, 0.315, 20.473], [8.079, 9.366, 20.906], [7.787, 2.635, 24.58], [5.986, 6.851, 18.569], [6.036, 2.955, 22.765], [2.232, 4.442, 18.718], [7.787, 7.884, 24.581], [4.285, 7.881, 24.579], [7.784, 4.072, 23.054], [1.166, 6.404, 16.772], [7.735, 8.378, 19.248], [4.406, 8.403, 19.399], [6.663, 2.03, 17.675], [2.536, 2.953, 22.759], [4.284, 2.632, 24.579], [5.983, 5.51, 20.455], [7.781, 0.193, 24.529], [9.524, 0.233, 22.569], [0.692, 1.572, 20.474], [6.044, 4.077, 19.014], [0.788, 2.631, 24.578], [2.532, 0.228, 22.568], [2.622, 5.524, 20.474], [0.386, 3.598, 16.79], [7.726, 6.757, 20.494], [5.502, 3.54, 17.073], [9.25, 8.698, 13.884], [3.687, 2.796, 16.748], [9.391, 1.647, 18.611], [0.786, 9.319, 23.052], [9.535, 8.207, 22.765], [6.031, 0.232, 22.569], [0.783, 0.19, 24.521], [4.286, 4.07, 23.052], [2.533, 5.478, 22.567], [0.81, 4.309, 20.862], [6.061, 2.924, 15.202], [6.036, 6.733, 24.153], [6.03, 5.482, 22.567], [7.772, 2.865, 19.281], [4.22, 4.363, 20.943], [4.411, 6.856, 20.691], [4.286, 0.19, 24.524], [4.135, 9.897, 12.53], [6.037, 8.206, 22.765], [6.126, 7.512, 15.944], [9.524, 5.482, 22.568], [6.797, 0.847, 15.828], [9.428, 0.406, 20.457], [9.536, 2.957, 22.765], [2.536, 1.483, 24.151], [9.67, 0.285, 16.989], [4.286, 5.439, 24.523], [6.874, 0.595, 13.87], [7.807, 4.297, 20.901], [2.911, 1.729, 19.149], [0.797, 6.803, 20.372], [7.861, 1.588, 20.681], [9.426, 6.876, 18.576], [2.708, 5.636, 17.394], [2.571, 9.532, 14.781], [0.495, 9.062, 16.799], [0.627, 10.166, 10.878], [8.691, 1.849, 15.934], [0.114, 0.405, 15.019], [2.874, 6.99, 18.727], [7.401, 7.126, 14.176], [9.42, 4.324, 14.682], [2.308, 7.509, 10.74], [0.796, 8.086, 18.674], [6.353, 8.47, 12.94], [9.675, 5.242, 16.647], [7.026, 5.129, 16.78], [1.086, 1.259, 17.461], [8.914, 1.913, 12.913], [3.094, 0.817, 17.072], [9.066, 6.924, 15.711], [9.476, 4.188, 18.927], [0.541, 8.5, 14.492], [4.018, 9.598, 20.919], [10.159, 2.415, 14.478], [7.947, 9.913, 16.555]]}, "structure_after_r2SCAN": {"cell_angstrom": [10.5, 10.5, 30.0], "elements": "Si O O O O O O Si O Si O O Si O Si Si O O O O O O O Si O Si Si Si O Si O O Si O Si O O O Si Si O O O O O O Si Si O O O O O O Si Si O O O O O Si Si O O O O Si O Si O Si O Hf Hf O Hf Hf Hf O O Hf Hf O O Hf Hf O Hf O O O O O O O Hf O Hf Hf O O O Hf O O O O O O Hf O O Hf O O O Hf O O O Hf O O O Hf O Hf O O O O O O O Hf Hf O Hf Hf O O O O O O O Ga O O Ga O O O Pa O O Pa O Pa O O O Pa O O Pa O Pa O", "tags": "00010101010100010110011010101001110000010110100111100011001011001011111012222121222122121121212221111221221122111111122222211221112121211221211111111111111111111111111111", "positions_angstrom": [[4.192, 7.309, 6.541], [10.113, 2.678, 7.217], [5.676, 0.878, 5.419], [8.483, 6.308, 12.541], [7.445, 2.252, 6.925], [5.228, 8.552, 10.491], [2.158, 2.069, 6.696], [4.961, 8.568, 12.098], [2.629, 6.923, 6.314], [2.714, 10.202, 13.275], [1.363, 6.406, 8.642], [0.811, 9.044, 9.401], [7.486, 5.762, 8.876], [6.693, 7.176, 8.763], [5.198, 10.013, 6.238], [8.351, 0.301, 10.092], [8.448, 8.192, 6.675], [7.976, 5.251, 10.328], [9.392, 9.232, 18.569], [10.499, 6.681, 6.274], [5.989, 3.708, 5.552], [3.105, 2.673, 11.179], [10.12, 6.996, 10.561], [3.377, 1.341, 7.492], [0.95, 6.34, 13.587], [1.363, 6.176, 7.014], [7.271, 1.459, 12.468], [5.959, 2.256, 6.302], [4.876, -0.05, 16.192], [1.162, 3.162, 7.378], [6.44, 9.789, 7.26], [10.352, 4.713, 11.702], [0.966, 7.498, 9.769], [9.369, 10.298, 11.212], [8.837, 1.728, 7.522], [5.156, 6.067, 6.182], [8.263, 9.516, 9.078], [6.666, 4.734, 7.922], [5.213, 7.354, 9.38], [1.144, 5.065, 12.624], [4.788, 8.552, 5.635], [4.128, 3.546, 13.487], [4.533, 6.086, 10.181], [4.737, 2.256, 7.402], [7.078, 0.766, 11.016], [1.644, 3.34, 8.933], [6.424, 5.077, 6.328], [5.752, 3.642, 13.68], [6.425, 2.853, 12.452], [2.622, 1.329, 13.484], [1.502, 3.569, 13.308], [8.926, 6.031, 8.192], [8.643, 1.626, 9.13], [3.774, 10.405, 6.908], [2.911, 2.793, 12.777], [9.236, 5.808, 11.215], [4.245, 7.67, 8.139], [7.83, 5.786, 5.827], [4.085, 7.239, 12.493], [1.404, 4.589, 6.691], [4.42, 5.184, 16.654], [5.864, 6.047, 16.854], [8.938, 6.659, 6.682], [8.978, 0.225, 6.91], [1.394, 9.597, 12.505], [2.813, 1.052, 8.989], [2.531, 5.173, 11.778], [2.118, 2.153, 9.969], [0.959, 1.42, 10.771], [3.367, 6.446, 11.276], [6.213, 5.178, 13.826], [8.029, 9.513, 7.468], [6.025, 8.976, 18.762], [9.486, 1.101, 23.943], [4.238, 8.934, 22.842], [0.74, 7.496, 24.366], [5.987, 1.099, 23.943], [0.857, 2.468, 18.68], [9.486, 6.35, 23.942], [2.703, 9.248, 18.446], [2.488, 7.818, 22.549], [7.736, 8.937, 22.845], [2.488, 6.347, 23.939], [0.8, 9.136, 20.458], [0.734, 5.055, 24.308], [0.737, 3.684, 22.84], [9.454, 5.24, 20.229], [7.732, 5.057, 24.315], [2.363, -0.033, 20.267], [8.057, 9.0, 20.705], [7.738, 2.25, 24.369], [5.876, 6.502, 18.423], [5.988, 2.57, 22.554], [2.188, 4.09, 18.498], [7.738, 7.499, 24.37], [4.236, 7.496, 24.368], [7.736, 3.687, 22.843], [1.048, 6.102, 16.709], [7.693, 8.015, 19.071], [4.359, 8.055, 19.211], [6.634, 1.736, 17.466], [2.487, 2.567, 22.548], [4.235, 2.246, 24.368], [5.918, 5.164, 20.271], [7.732, -0.192, 24.318], [9.475, -0.152, 22.358], [0.641, 1.204, 20.281], [6.003, 3.749, 18.828], [0.74, 2.246, 24.367], [2.483, -0.157, 22.357], [2.57, 5.165, 20.278], [0.312, 3.349, 16.471], [7.67, 6.391, 20.299], [5.412, 3.23, 16.924], [9.102, 8.568, 13.696], [3.653, 2.402, 16.569], [9.39, 1.326, 18.42], [0.738, 8.934, 22.841], [9.486, 7.822, 22.554], [5.982, -0.153, 22.358], [0.734, -0.195, 24.31], [4.237, 3.685, 22.841], [2.484, 5.093, 22.356], [0.759, 3.939, 20.642], [6.062, 2.787, 15.063], [5.987, 6.348, 23.942], [5.981, 5.096, 22.356], [7.741, 2.54, 19.07], [4.16, 3.997, 20.72], [4.34, 6.507, 20.512], [4.238, -0.195, 24.313], [4.093, 9.88, 12.513], [5.988, 7.821, 22.554], [6.036, 7.277, 15.859], [9.475, 5.097, 22.357], [6.752, 0.617, 15.644], [9.368, 0.066, 20.263], [9.487, 2.572, 22.554], [2.487, 1.098, 23.94], [9.616, -0.014, 16.807], [4.237, 5.054, 24.312], [6.766, 0.531, 13.689], [7.778, 3.927, 20.69], [2.771, 1.381, 18.901], [0.741, 6.439, 20.144], [7.805, 1.229, 20.442], [9.367, 6.563, 18.387], [2.632, 5.322, 17.212], [2.516, 9.536, 14.754], [0.482, 8.807, 16.61], [0.597, 10.154, 10.826], [8.67, 1.613, 15.793], [-0.037, 0.117, 14.814], [2.817, 6.659, 18.542], [7.37, 7.021, 14.099], [9.285, 4.127, 14.592], [2.259, 7.475, 10.75], [0.761, 7.786, 18.51], [6.313, 8.412, 12.941], [9.55, 5.006, 16.516], [7.006, 4.902, 16.636], [1.04, 1.001, 17.119], [8.813, 1.912, 12.854], [3.023, 0.416, 16.774], [9.115, 6.764, 15.489], [9.412, 3.878, 18.671], [0.382, 8.401, 14.35], [3.974, 9.251, 20.712], [10.119, 2.247, 14.398], [7.903, 9.646, 16.265]]}, "run_times": ["melt and quench of 2 cells with the learned potential PET-MAD, 64 runs (170 atoms): 2,707 to 6,638 s each on 4 vCPUs (AMD EPYC, Intel Xeon).", "r²SCAN relaxation, 128 runs (170 atoms): 291 to 1,567 s each on 16 vCPUs (AMD EPYC, Intel Xeon).", "HSE06 single point, 4 runs (170 atoms): 476 to 1,054 s each on 16 vCPUs (AMD EPYC, Intel Xeon)."]}